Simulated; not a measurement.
{"property": "capture of carriers at a defect's level", "host": "β-Si₃N₄", "formula": "Si3N4", "space_group": "P6_3/m", "defect": "C on a site of N next to Mg on a site of Si", "symbol": "C_N–Mg_Si", "level": "(-1/-2)", "lies_on": "site 1 of N's 2 kinds (3 Si at a mean 1.73 Å in the crystal)", "method": "Every value is calculated by DFT, and not measured, in our plane-wave PAW DFT code. Each is under its method's name: the screened hybrid HSE06; DD-r²SCAN, which is r²SCAN with a share of 1/ε∞ = 0.248 of unscreened exact exchange; the middle-range hybrid HISS; or plain r²SCAN, whose gap is too narrow. The cell has 168 sites, on r²SCAN's lattice, with one mean-value k-point and smooth cutoffs centred on 480 eV (HSE06 and HISS) and 510 eV (DD-r²SCAN and r²SCAN). Each charge's start came from a search of many sites, shapes and spins in r²SCAN and HSE06, on an earlier build. HSE06 relaxed those starts. To find two states that a downhill path joins, one charge's structure is then given the other charge and relaxed. Each method relaxed both states at those spins, and followed each along the line through the minima, with closed shells kept unpolarised. Lower electronic states were searched for at both minima's structures, and not at the other points. The points take a looser SCF tolerance than the default, which moved a test's energy by under 0.2 meV. Where the carrier leaves its orbital on the defect, the difference of the two curves is extended as a straight line. Levels have Kumagai and Oba's correction (Phys. Rev. B 89, 195205), and count from that method's own band edges. The ions beyond the cell are added, as a second vibration that a point charge displaces, to the relaxation energies, Huang–Rhys factors, light, barriers and cross-sections. Cross-sections follow Alkauskas, Yan and Van de Walle (Phys. Rev. B 90, 075202), on each method's anharmonic curves. All take HSE06's electron–phonon coupling with the bands within 26 meV of the edge, uncorrected for the cell's charge, and a point charge's Sommerfeld factor at HSE06's harmonic mean mass. That analysis is by our own code. There is no spin–orbit coupling, dispersion term, vibrational entropy or narrowing of the gap by vibrations.", "lab_check": {"result": "This kind missed most of the marks that were set before it was compared with measurements. Only its levels passed. The figures are HSE06's, mostly for Si, Ge and GaN, and no gate oxide or silicon nitride was checked.", "levels": "Passed in HSE06 and DD-r²SCAN, and missed in the other two. 55 of 57 were found, and missed by 0.13 eV on average (10% of the gap), and by up to 0.67. DD-r²SCAN's missed by 0.13, HISS's by 0.18 and r²SCAN's by 0.28. Differences within a host missed by 0.14 eV, which is 90% of their mean size, though those over 0.2 eV had the right sign in 93% of pairs. The only three in oxides (Ga₂O₃ and ZnO) were all about 0.4 eV too shallow (34 to 71% of their depth). HSE06's gaps of GaN and AlN are 8% too narrow, and the other hybrids' 5 to 16% too wide. Oxides' gaps may be further off.", "relaxation_energies": "Missed. 20 were too large by 0.17 eV on average (53% of the measured mean), as an offset and not a factor, and the other hybrids' were larger still. In GaN about 0.07 eV of that comes from how the measured ones are defined. Changes within a host were good to 28%, and those over 0.1 eV had the right sign in 96% of pairs. Ten phonon energies were 37% too low, largely as they leave out the ions beyond the cell.", "light": "Missed. All 16 energies were too low, by 0.45 eV on average (17%; DD-r²SCAN's missed by 12% and HISS's by 11%) and by up to 1.3 in ZnO, though changes over 0.2 eV within a host all had the right sign. Ten widths in GaN were within 11% on average, but their order was unreliable.", "cross_sections": "Missed badly. 30 of 44 got a value. The 16 that release under three times their relaxation energy were off by a median factor of 10, and by up to 10⁵. The other 14 were off by a median factor of about 6,000, and by up to 10¹⁰ or more, nearly all too low, as were all 7 at attractive centres.", "barriers": "Missed. The cross-sections' own had a value for only 11, which missed by 0.02 eV on average, or as much as their size. Of the 16 classical barriers on the curves, 8 were under 0.1 eV, and the rest were 0.12 to 2.3 eV. So a high barrier or a small cross-section here doesn't show that the real capture is slow."}, "known_error": "A random sample, of 69 levels of 25 defects, was repeated in HSE06 in a cell about twice as large, at one k-point. In gaps over 2 eV the levels moved by 0.3% of the gap on average, the relaxation energies by 1.5% of their mean and the barriers by 5% of theirs. In narrower gaps those were 1.3%, 7% and 27%, the last mostly in a few cases. Cross-sections typically moved under twofold, but at worst by over 10⁵ (in Ge). By the later, fuller set of those repeats, about one in nine distances between the minima, and one in seven Huang–Rhys factors, moved by 10% or more. Searching 26 crossings in all coordinates changed their barriers by about 20% of their mean, and lowered 5 by over 0.1 eV. In a small cell, VASP's HSE06 repeated 172 sums of the two relaxation energies to 0.3% of their mean in the wider gaps, and to 0.5% in the narrower. In one more it ended in another electronic state, and was 55% higher. A barrier that rests on an extended curve is rough. Searching 61 defects again, with three times the random moves, found a lower state at 7 of their 183 stable charges (4%).", "definitions": "Q is the mass-weighted distance along the straight line from the higher charge's minimum (x = 0) to the lower's (x = 1). A charge's relaxation energy is its energy at the other's structure above its own minimum. Its phonon energy is from the cell's curvature along Q about that minimum, and its Huang–Rhys factor counts the phonons in its relaxation. A barrier on the curves is the least classical energy at which the two states meet, with the carrier at its band's edge. Tunnelling or a crossing off the line can make a real activation energy far lower, and a repulsive centre's field adds to it. Marcus's is (released − λ)²/4λ, for the mean relaxation energy λ, where the two are within twofold. A capture is inverted if it releases more than the final charge's relaxation energy. Light's energies are vertical ones, between the level and that band's edge. They're given where they lie in the gap and both charges keep the carrier on the defect, and don't show that it glows. A width is at half height, for a Gaussian. It takes one vibration along the line for all those in the cell, and so is narrower than they would give wherever soft and stiff ones both take part. A cross-section is for direct capture by many phonons alone, into one final structure, and is the coefficient over √(3kT/m), with the density-of-states mass. It leaves out capture through excited or hydrogen-like states, other vibrations, Auger capture and light, so a real one can be far larger. The carrier is taken to be in its band, though many oxides trap holes by themselves. A host's atom between the sites, with an empty site beside it, has sometimes just swung aside by about 1 Å, with its bonds whole. A small v is a vacancy.", "notes_with_values_in_HSE06_unless_they_name_another_method": ["Some of these results are doubtful; see the notes after them."], "band_gap_eV": {"HSE06": 5.77, "DD-r²SCAN": 6.95, "HISS": 6.62, "r²SCAN": 4.99}, "level_above_valence_band_eV": {"HSE06": 2.8, "DD-r²SCAN": 3.04, "HISS": 3.1, "r²SCAN": 1.97}, "distance_between_the_minima_u½Å": {"HSE06": 3.89, "DD-r²SCAN": 3.8, "HISS": 3.85, "r²SCAN": 3.79}, "longest_move_of_an_atom_Å": {"HSE06": 0.76, "DD-r²SCAN": 0.74, "HISS": 0.75, "r²SCAN": 0.74}, "part_of_each_relaxation_energy_from_ions_beyond_the_cell_eV": 0.21, "states": [{"charge": -1, "net_spin_μB": 0, "structure_in_HSE06": "One Mg lies on a 4-fold site of Si, with 3 N at 1.93 to 1.94 Å and 1 C at 2.11 Å. One C lies 0.78 Å from a 3-fold site of N, with 1 N at 1.63 Å, 2 Si at 1.82 to 1.84 Å and 1 Mg at 2.11 Å. Those two atoms are 2.11 Å apart.", "relaxation_energy_eV": {"HSE06": 1.43, "DD-r²SCAN": 1.31, "HISS": 1.39, "r²SCAN": 1.1}, "phonon_energy_meV": {"HSE06": 78, "DD-r²SCAN": 73, "HISS": 79, "r²SCAN": 69}, "Huang_Rhys_factor": {"HSE06": 17.0, "DD-r²SCAN": 17.0, "HISS": 17.0, "r²SCAN": 14.0}}, {"charge": -2, "net_spin_μB": 1, "structure_in_HSE06": "One Mg lies on a 4-fold site of Si, with 3 N at 1.94 Å and 1 C at 2.02 Å. One C lies on a 3-fold site of N, with 2 Si at 1.74 Å and 1 Mg at 2.02 Å. Those two atoms are 2.02 Å apart.", "relaxation_energy_eV": {"HSE06": 3.19, "DD-r²SCAN": 3.53, "HISS": 3.68, "r²SCAN": 3.18}, "phonon_energy_meV": {"HSE06": 39, "DD-r²SCAN": 42, "HISS": 43, "r²SCAN": 40}, "Huang_Rhys_factor": {"HSE06": 77.0, "DD-r²SCAN": 81.0, "HISS": 83.0, "r²SCAN": 77.0}}], "electron_capture": {"reaction": "C_N–Mg_Si(-1) + e⁻ → C_N–Mg_Si(-2)", "centre": "repulsive", "energy_released_eV": {"HSE06": 2.97, "DD-r²SCAN": 3.91, "HISS": 3.52, "r²SCAN": 3.02}, "barrier_rests_on_an_extended_curve_in": "r²SCAN", "barrier_on_the_curves_eV": {"HSE06": 0.01, "DD-r²SCAN": 0.04, "HISS": 0.0, "r²SCAN": 0.01}, "emitted_light_eV": {"DD-r²SCAN": 0.38}, "absorbed_light_that_frees_the_carrier_eV": {"HSE06": 4.39, "DD-r²SCAN": 5.21, "HISS": 4.92, "r²SCAN": 4.12}, "direct_multiphonon_cross_section_at_300_K_cm²": {"HSE06": 2.6e-16, "DD-r²SCAN": 1.3e-16, "HISS": 2.8e-16, "r²SCAN": 2e-16}, "its_range_among_the_hybrids_in_decades": 0.3, "in_HSE06": {"coupling_eV_per_u½Å": 0.085, "coupling_taken_at": "C_N–Mg_Si(-2)", "Sommerfeld_factor_at_300_K": 0.0019, "coefficient_at_300_K_cm³_per_s": 3.6e-09, "cross_section_cm²": {"150 K": 4.1e-17, "450 K": 5.6e-16}, "its_activation_energy_near_300_K_eV": 0.06}}, "hole_capture": {"reaction": "C_N–Mg_Si(-2) + h⁺ → C_N–Mg_Si(-1)", "centre": "attractive", "energy_released_eV": {"HSE06": 2.8, "DD-r²SCAN": 3.04, "HISS": 3.1, "r²SCAN": 1.97}, "barrier_on_the_curves_eV": {"HSE06": "not found, as the level stops moving", "DD-r²SCAN": "not found, as the level stops moving", "HISS": "not found, as the level stops moving", "r²SCAN": "not found, as the level stops moving"}, "emitted_light_eV": {"HSE06": 1.38, "DD-r²SCAN": 1.74, "HISS": 1.71, "r²SCAN": 0.87}, "absorbed_light_that_frees_the_carrier_eV": {"DD-r²SCAN": 6.57}, "no_cross_section": "The curves give none."}, "agreement_between_methods": {"the_level_lies": {"in the gap's lower half": "HSE06, DD-r²SCAN, HISS and r²SCAN"}, "the_electron's_capture_is": {"not inverted": "HSE06, HISS and r²SCAN", "inverted": "DD-r²SCAN"}, "the_hole's_capture_is": {"inverted": "HSE06, DD-r²SCAN, HISS and r²SCAN"}, "range_of_λ_among_the_hybrids_as_percent_of_its_mean": 9}, "atoms_in_HSE06": {"orbital_that_takes_the_carrier": "By Löwdin's projections at x = 0.43 and one k-point, which can make like atoms differ, it has 56% on C1 (mostly p) and 20% on N1 (mostly p), and 1% on the half of the atoms that is furthest from the defect.", "bonds_and_near_distances_that_change_most_Å_from_-1_to_-2": ["N1–C1 1.634 → 2.893", "Si5–N1 1.925 → 1.761", "Si4–N1 1.867 → 1.735", "Si3–N1 1.849 → 1.732", "Si2–C1 1.835 → 1.739", "Mg1–C1 2.109 → 2.017"], "columns": "atom | place at x = 0, in Å from the defect's middle | move to x = 1, in Å | moments at x = 0 and 1, in μB | Bader charges likewise", "nearest_atoms": ["Mg1 | -0.15 -0.97 -0.39 | -0.01 -0.08 0.02 | 0.00 0.03 | 1.68 1.68", "C1 | 0.15 0.97 0.39 | -0.01 -0.03 -0.76 | 0.00 0.57 | -1.81 -2.27", "N1 | 0.12 0.83 2.02 | -0.01 -0.05 0.50 | 0.00 0.04 | -1.98 -2.38", "Si1 | 1.76 1.52 -0.26 | 0.01 0.01 -0.11 | 0.00 0.08 | 3.11 3.13", "Si2 | -1.32 1.86 -0.25 | -0.01 0.01 -0.12 | 0.00 0.08 | 3.11 3.13", "N2 | -1.05 -1.46 -2.02 | 0.00 -0.03 -0.02 | 0.00 0.00 | -2.39 -2.39", "N3 | -1.04 -1.54 1.23 | 0.00 0.06 0.06 | 0.00 0.00 | -2.38 -2.39", "N4 | 1.64 -1.71 -0.38 | 0.00 -0.04 0.01 | 0.00 0.00 | -2.38 -2.38", "Si3 | 1.78 1.51 2.48 | -0.07 -0.06 0.04 | 0.00 0.01 | 3.16 3.18", "Si4 | -1.35 1.88 2.49 | 0.07 -0.06 0.03 | 0.00 0.01 | 3.16 3.18", "Si5 | -0.12 -1.02 2.46 | 0.00 0.06 0.08 | 0.00 0.01 | 3.15 3.19", "N5 | -1.26 2.75 -1.76 | -0.12 0.06 -0.09 | 0.00 0.02 | -2.38 -2.40", "N6 | 0.11 0.76 -3.19 | 0.00 0.02 -0.07 | 0.00 0.04 | -2.39 -2.38"]}, "curves_in_HSE06": {"columns": "x | Q in u½Å | the cell's energy in eV above its own minimum, of C_N–Mg_Si(-1) | of C_N–Mg_Si(-2). Brackets mark a point that the curve leaves out, as one charge's electrons are changing their state there or before it, and a dash one that wasn't obtained.", "points": ["-0.34 | -1.34 | 2.683 | (6.209)", "-0.28 | -1.08 | 1.461 | (5.000)", "-0.20 | -0.79 | 0.620 | 4.117", "-0.16 | -0.63 | 0.359 | 3.809", "0.00 | 0.00 | 0.000 | 2.982", "0.14 | 0.56 | 0.130 | 2.276", "0.29 | 1.11 | 0.377 | 1.553", "0.43 | 1.67 | 0.626 | 0.960", "0.57 | 2.22 | 0.833 | 0.525", "0.71 | 2.78 | 0.993 | 0.229", "0.86 | 3.34 | 1.114 | 0.057", "1.00 | 3.89 | 1.220 | 0.000", "1.22 | 4.76 | 1.422 | 0.141", "1.46 | 5.69 | 1.778 | 0.609", "1.69 | 6.59 | 2.349 | 1.413", "1.93 | 7.51 | 3.201 | 2.611"]}, "host_crystal": {"primitive_cell_Å": ["0.0000 0.0000 -2.9061", "3.8027 -6.5865 0.0000", "-7.6055 0.0000 0.0000"], "supercell_matrix": [[0, 2, 1], [0, 1, -1], [-4, -1, 0]], "nearest_image_Å": 13.2, "means_over_directions_in_r²SCAN": {"optical_permittivity": 4.02, "static_permittivity": 7.75, "mean_longitudinal_optical_phonon_meV": 130}, "masses_of_one_band_and_valley_in_HSE06": {"electron": {"density_of_states": 0.71, "harmonic_mean": 0.47}, "hole": {"density_of_states": 1.0, "harmonic_mean": 0.96}}}, "notes_on_the_results": {"notes_with_values_in_HSE06_unless_they_name_another_method": ["At the other charge's structure C_N–Mg_Si(-1) has a lower electronic state than the one whose values are given: by 0.12 eV in HSE06 (net spin 0 μB), 0.27 eV in DD-r²SCAN (net spin 0 μB), 0.19 eV in HISS (net spin 2 μB) and 0.17 eV in r²SCAN (net spin 0 μB).", "This C_N–Mg_Si(-2) lies 0.10 eV above the lowest that was found at that charge, which lies on site 2 of N's 2 kinds (3 Si at a mean 1.74 Å in the crystal). The level between the two charges' lowest states, which needs a change of site, is at 2.70 eV from the valence band's edge.", "In the search for starts this pair at -2 lay above its separated parts at every Fermi level, so there it isn't bound, and would last only while they can't move.", "In HSE06, DD-r²SCAN, HISS and r²SCAN the level stops moving along the line before it reaches the valence band. An excited state, which an extended curve may follow, or other motions could still take it there, so this doesn't show that holes are captured slowly.", "In HSE06, DD-r²SCAN, HISS and r²SCAN an atom moves by over 0.6 Å, so one straight vibration describes the change only roughly.", "In r²SCAN the curves leave out one or more points at or between the minima, from where the energy or slope breaks from their trend, so barriers beyond that are less sure."]}, "run_times": ["HSE06 relaxation and search for lower electronic states in our DFT code, 4 runs (168 atoms): 19 to 111 s each on one H100.", "HSE06 in our DFT code: both charges' relaxations, the points of both curves, and the searches for lower electronic states (168 atoms): 187 s on one H100.", "HSE06 relaxation of the perfect supercell, and band edges in the primitive cell, in our DFT code (168 atoms): 27 s on one H200.", "HSE06 electron–phonon couplings with the band edges in our DFT code (168 atoms): 115 s on one H100.", "DD-r²SCAN in our DFT code: both charges' relaxations, the points of both curves, and the searches for lower electronic states (168 atoms): 265 s on one H100.", "DD-r²SCAN relaxation of the perfect supercell, and band edges in the primitive cell, in our DFT code (168 atoms): 17 s on one H200.", "HISS in our DFT code: both charges' relaxations, the points of both curves, and the searches for lower electronic states (168 atoms): 249 s on one H100.", "HISS relaxation of the perfect supercell, and band edges in the primitive cell, in our DFT code (168 atoms): 37 s on one H200.", "r²SCAN in our DFT code: both charges' relaxations, the points of both curves, and the searches for lower electronic states (168 atoms): 761 s on 32 vCPUs (AMD EPYC 9755).", "r²SCAN relaxation of the perfect supercell, and band edges in the primitive cell, in our DFT code (168 atoms): 12 s on 32 vCPUs (AMD EPYC)."]}